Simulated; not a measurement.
{"formula": "MnCoAl2", "space_group": "P4/mmm", "property": "surface energy and work function", "of": {"face": "(0 0 1)", "terminations": ["2 Al, with MnCo at 1.55 Å beneath it as cut", "MnCo, with 2 Al at 1.55 Å beneath it as cut"]}, "method": {"name": "r²SCAN on a slab", "program": "dft", "known_error": "In our r²SCAN tests on four faces of Fe and Ni, work functions were 0.25 to 1.0 eV too low, and Fe's mean surface energy matched measurement; other magnets' are untested."}, "notes": ["The slab was started in the crystal's magnetic order, and no other was tried at the face.", "The surface stress is rough: in our test on one face of a metal, it went from 0.8 to 1.9 N/m with the mesh and the thickness.", "The moments are sizes, for each element's outermost atoms, however deep those lie. Each is within a sphere whose radius is about 0.4 of its atom's shortest bond, so a change in that bond at the face changes the value by that alone.", "The cut breaks 24.7 Co–Al (2.54 Å) and 24.7 Mn–Al (2.54 Å) bonds per nm², for the two new faces together.", "The slab's two sides differ, so its energy and stress are their means, and any pair of numbers is in the order of the terminations.", "The slab is bare and stoichiometric. A learned potential (PET-OMat) chose its cut and starting positions, from which r²SCAN relaxed it, with its middle held. A reconstruction may have been missed, and no other thickness was tried.", "The remaining notes are on the crystal's structure and ground state.", "r²SCAN puts the magnetic metals Cr, Fe and Co too low in energy beside many of their compounds, so one that has been made can seem unstable, most of all where that element is among its competing phases.", "r²SCAN can give a metal moments that are too large, or that the real one lacks, and can choose the wrong order."], "caution": "The crystal's structure or ground state is in some doubt; see the notes after the results.", "structure": {"cell": {"a": 4.021, "c": 3.092}, "sites": [["Mn", "1a", 0, 0, 0], ["Co", "1c", 0.5, 0.5, 0], ["Al", "2e", 0, 0.5, 0.5]], "relaxed_in": "r²SCAN", "starting_structure": "a calculated one from the Alexandria database", "slab": {"atoms": 16, "thickness_A": 12.4, "surface_cell": {"a": 4.02, "b": 4.02, "gamma": 90.0}}}, "values": {"mean_surface_energy_J_per_m2": 2.19, "work_function_eV": [3.39, 3.67], "mean_tensile_surface_stress_averaged_over_directions_N_per_m": 1.2, "outer_atoms_move_out_from_slab_middle_A": [{"Al": -0.14}, {"Mn": 0.28, "Co": -0.09}], "moment_within_spheres_of_topmost_atoms_μB": [{"Mn": 2.41, "Co": 1.16}, {"Mn": 4.18, "Co": 1.31}], "their_moment_within_spheres_in_the_crystal_μB": [{"Mn": 2.9, "Co": 0.93}, {"Mn": 2.9, "Co": 0.93}]}, "ground_state": {"method": "r²SCAN", "program": "dft", "energy_above_hull_meV_per_atom": 58, "magnetic_order": "ferrimagnetic"}, "notes_on_the_results": {"notes": ["The remaining notes are on the crystal's structure and ground state.", "Another structure of this formula, one from the Materials Project in space group P4/mmm too but with its atoms arranged differently, lies 37 meV per atom below the crystal."]}, "run_times": {"this_property": ["The learned potential PET-OMat, first guess at the structure, which DFT may not use (4 atoms): 9 s on 4 vCPUs (AMD EPYC).", "The learned potential PET-OMat, screening and relaxations of candidate slabs, 4 runs (at most 96 atoms): from 28 s (1 face) to 2.8 min (13 faces) on 16 vCPUs (AMD EPYC), summing to 4.4 min.", "r²SCAN relaxation in a fixed cell, 5 runs (spin-polarised, cell with vacuum): from 24 s (12 atoms, 108 k-points, 5 steps) to 2.7 min (32 atoms, 48 k-points, 5 steps) on 16 vCPUs, summing to 4.8 min.", "r²SCAN single point, 6 runs (spin-polarised): from 16 s (16 atoms, 196 k-points, cell with vacuum) to 2.0 min (32 atoms, 90 k-points, cell with vacuum) on 16 vCPUs, summing to 5.2 min.", "r²SCAN single point, 3 runs (4 atoms, spin-polarised): from 28 s (4,116 k-points) to 76 s (4,140 k-points) on 4 vCPUs (Intel Xeon), summing to 2.6 min.", "Together these used 4.0 vCPU-hours.", "These runs were for 5 cuts of its faces together."]}}